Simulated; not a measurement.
{"formula": "Ca6PdPt2", "space_group": "Immm", "property": "optical response and colour of a metal", "method": {"name": "r²SCAN", "program": "dft", "known_error": "In our tests on 21 metals, its reflectance near 633 nm missed the measured one by 4 percentage points in the median, but by 19 to 28 in copper, TiN and AuAl₂, and in an earlier test by 38 in VN."}, "notes": ["The spectrum is that of independent particles, without local fields or spin–orbit coupling. The free electrons' damping isn't calculated, but taken as 0.1 eV. The transitions between bands are smeared by 0.1 eV, and their lifetimes, which would smooth peaks and dips, are left out.", "A reflectance is a flat surface's at normal incidence, and the colour is that of its mirror reflection in daylight. They and ε are means over polarisations. The film is free-standing and has that mean ε, and the sunlight is AM1.5G. The sphere is far smaller than the wavelength, and a value for a range is a mean over photon energy.", "The lowest plasmon is taken as the first energy at which ε₁ rises through zero with an ε₂ under 2, or under 5 if that zero is sharp. The strongest peak of energy loss can lie far higher."], "values": {"unscreened_plasma_energy_of_free_electrons_eV": 2.68, "least_unscreened_plasma_energy_over_polarisations_eV": 2.59, "polarisation_of_plasmon_and_onset": "none, as they are those of the mean ε", "lowest_plasmon_eV": 4.68, "interband_onset_eV": null, "width_of_clear_window_above_plasmon_eV": 0.0, "reflectance_percent": {"450 nm": 45, "550 nm": 73, "633 nm": 66, "650 nm": 66}, "permittivity_at_633_nm": {"ε1": -11, "ε2": 16}, "interband_ε2": {"0.5 eV": 17, "0.75 eV": 27, "1 eV": 30, "1.25 eV": 32, "1.5 eV": 29, "2 eV": 15, "3 eV": 3.5, "5 eV": 3.4}, "plasmonic_quality_−ε1/ε2_at_633_nm": 0.69, "colour_CIELAB": {"L*": 87, "a*": -11, "b*": 18, "C*": 21}, "sunlight_absorbed_by_an_opaque_piece_percent": 40, "daylight_through_a_10_nm_film_percent": 41, "width_of_hyperbolic_range_eV": 0.0, "absorption_of_a_small_sphere_in_water_um2_per_um3": {"400 to 700 nm": 44, "700 to 1350 nm": 4.6}, "mean_interband_ε2_from_800_to_2500_nm": 28}, "structure": {"cell": {"a": 4.925, "b": 6.969, "c": 14.782}, "sites": [["Ca", "4g", 0, 0.2532, 0], ["Ca", "8l", 0, 0.2484, 0.332], ["Pd", "2b", 0, 0.5, 0.5], ["Pt", "4j", 0.5, 0, 0.3334]], "relaxed_in": "r²SCAN", "starting_structure": "a calculated one from the Alexandria database"}, "ground_state": {"method": "r²SCAN", "program": "dft", "energy_above_hull_meV_per_atom": 39, "magnetic_order": "none"}, "notes_on_the_results": {"notes": ["The free electrons' plasma energy is 2.68 eV (2.7 along a, 2.7 along b and 2.6 along c). The mean ε₁ first rises through zero at 0.44 eV, but with an ε₂ of 23 that is too damped to count as a plasmon. The lowest zero that is sharp, or has little loss, is the plasmon at 4.68 eV. By axis, the lowest plasmons are: 4.67 eV (a zero at 0.43 eV is too damped) along a, none under 8 eV (a zero at 0.43 eV is too damped) along b and 4.67 eV (a zero at 0.44 eV is too damped) along c.", "Up to 8 eV, the mean ε₂ of the transitions between bands has local peaks of 32 at 1.2 eV, 6.1 at 4.1 eV and 5.3 at 5.4 eV. It is already over 1 at 0.3 eV, the lowest energy that is looked at, so no onset is given. It is over 1 at the plasmon, so no clear window, in which it would stay under 1, opens there.", "Between 0.5 and 5 eV, a small sphere of it in water absorbs with its most prominent peak at 2.67 eV, where its cross-section for each volume is 106 μm² per μm³ and ε is −3.3 + 2.6i for the polarisation that absorbs most. The sphere's plasmon needs ε₁ near −3.5 and a small ε₂.", "From 5.62 eV to 5.75 eV, ε₁ is negative for one polarisation and positive for another, and that is the widest of several such stretches. But to count as hyperbolic it has to be larger in size than ε₂ in both, and no such range is 0.05 eV wide. Within that stretch it comes nearest at 5.72 eV, where ε is −0.09 + 4.2i along a, 0.10 + 4.4i along b and 0.01 + 4.4i along c."]}, "run_times": {"this_property": ["r²SCAN single point with independent-particle optics (9 atoms, 243 k-points, 174 bands, k·p interpolation between the k-points): 2.2 min on 4 vCPUs (AMD EPYC)."]}}